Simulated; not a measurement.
{"formula": "ScHf2AuN", "space_group": "P4/mmm", "property": "optical response and colour of a metal", "method": {"name": "r²SCAN", "program": "dft", "known_error": "In our tests on 21 metals, its reflectance near 633 nm missed the measured one by 4 percentage points in the median, but by 19 to 28 in copper, TiN and AuAl₂, and in an earlier test by 38 in VN."}, "notes": ["The spectrum is that of independent particles, without local fields or spin–orbit coupling. The free electrons' damping isn't calculated, but taken as 0.1 eV. The transitions between bands are smeared by 0.1 eV, and their lifetimes, which would smooth peaks and dips, are left out.", "A reflectance is a flat surface's at normal incidence, and the colour is that of its mirror reflection in daylight. They and ε are means over polarisations. The film is free-standing and has that mean ε, and the sunlight is AM1.5G. The sphere is far smaller than the wavelength, and a value for a range is a mean over photon energy. The dip is the lowest clear local minimum from 390 to 750 nm, and its place is only rough.", "r²SCAN puts the filled d bands of Au too high, so any transitions from them begin too low, in a true metal by some tenths of an eV.", "The lowest plasmon is taken as the first energy at which ε₁ rises through zero with an ε₂ under 2, or under 5 if that zero is sharp. The strongest peak of energy loss can lie far higher. Over 8 eV ε₁ often grazes zero, so the plasmon can be many eV wide, and another zero could have counted. Its energy hasn't been tested against measurement."], "values": {"unscreened_plasma_energy_of_free_electrons_eV": 3.33, "least_unscreened_plasma_energy_over_polarisations_eV": 2.57, "polarisation_of_plasmon_and_onset": "across c", "lowest_plasmon_eV": 10.02, "interband_onset_eV": null, "reflectance_percent": {"450 nm": 54, "550 nm": 51, "633 nm": 46, "650 nm": 45}, "permittivity_at_633_nm": {"ε1": 12, "ε2": 17}, "dip_in_reflectance": {"wavelength_nm": 660, "reflectance_percent": 45}, "interband_ε2": {"0.5 eV": 12, "0.75 eV": 7.9, "1 eV": 12, "1.25 eV": 19, "1.5 eV": 19, "2 eV": 17, "3 eV": 15, "5 eV": 7.4}, "colour_CIELAB": {"L*": 76, "a*": -2, "b*": -4, "C*": 5}, "sunlight_absorbed_by_an_opaque_piece_percent": 51, "daylight_through_a_10_nm_film_percent": 20, "width_of_hyperbolic_range_eV": 0.0, "absorption_of_a_small_sphere_in_water_um2_per_um3": {"400 to 700 nm": 12, "700 to 1350 nm": 4.6}, "mean_interband_ε2_from_800_to_2500_nm": 14}, "structure": {"cell": {"a": 4.381, "c": 4.363}, "sites": [["Sc", "1a", 0, 0, 0], ["Hf", "2e", 0, 0.5, 0.5], ["Au", "1c", 0.5, 0.5, 0], ["N", "1b", 0, 0, 0.5]], "relaxed_in": "r²SCAN", "starting_structure": "a calculated one from the Alexandria database"}, "ground_state": {"method": "r²SCAN", "program": "dft", "energy_above_hull_meV_per_atom": 54, "magnetic_order": "none"}, "notes_on_the_results": {"notes": ["The free electrons' plasma energy is 3.33 eV (3.7 across c and 2.6 along c). The plasmon is given for light polarised across c, where the crystal conducts best. That polarisation's ε₁ first rises through zero at 0.77 eV, but with an ε₂ of 10 that is too damped to count as a plasmon. The lowest zero that is sharp, or has little loss, is the plasmon at 10.02 eV.", "Up to 8 eV, the mean ε₂ of the transitions between bands has local peaks of 20 at 1.4 eV, 22 at 2.3 eV and 10 at 6.5 eV. For light polarised across c, the ε₂ of the transitions between bands is already over 1 at 0.3 eV, the lowest energy that is looked at, so no onset is given. A clear window, in which it stays under 1 just above the plasmon, is looked for only where the plasmon lies under 5 eV.", "At 633 nm, depending on the polarisation, it reflects 45% across c and 48% along c, a contrast of 3 points.", "Between 0.5 and 5 eV, a small sphere of it in water absorbs with its most prominent peak at 3.60 eV, where its cross-section for each volume is 57 μm² per μm³ and ε is −1.0 + 5.7i. The sphere's plasmon needs ε₁ near −3.5 and a small ε₂.", "From 6.32 eV to 6.58 eV, ε₁ is negative for one polarisation and positive for another, and that is the widest of several such stretches. But to count as hyperbolic it has to be larger in size than ε₂ in both, and no such range is 0.05 eV wide. Within that stretch it comes nearest at 6.47 eV, where ε is 1.8 + 11i across c and −1.8 + 9.9i along c."]}, "run_times": {"this_property": ["r²SCAN single point with independent-particle optics (5 atoms, 686 k-points, 86 bands, k·p interpolation between the k-points): 50 s on 4 vCPUs (AMD EPYC)."]}}